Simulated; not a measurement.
{"formula": "Na2SrU2O7", "space_group": "I4/mmm", "property": "effective masses", "method": {"name": "r²SCAN+U without spin–orbit coupling or phonons, as the bare bands' conductivity masses, averaged over each edge's carriers at 300 K", "program": "The DFT code and BoltzTraP2 26.3.1"}, "notes": ["A carrier's mass is the harmonic mean over directions.", "The distance to the next band is the least at one k-point, among the states within 0.1 eV of the edge.", "The moments are held in their order, which a real crystal may have lost at 300 K. Another order, even of nearly the same energy, can halve or double a heavy mass.", "Values are capped at 50 mₑ. A heavier mass is only rough, and the interpolation's noise can make it far too light.", "These masses can depend strongly on the U, and with the same U two codes differed by a quarter in one of our tests. Real carriers in such a crystal may hop as small polarons, which are left out.", "In reality an actinide's 5f bands are much changed by spin–orbit coupling and by correlation, which are left out, so the figures for any edge that is made of them are only a rough guide.", "The remaining notes are on the crystal's structure and ground state.", "The ground state's moments on uranium are the spins alone, without the orbital moments that spin–orbit coupling brings. The real moments on uranium, and their order, may be quite different, or they may vanish.", "In our tests on UO₂, CeO₂ and CeF₃, the gap in r²SCAN+U was about 1 to 3 eV too narrow (against the measured gaps in Chen and Kaltsoyannis, J. Phys. Chem. C 126, 11426, 2022; Lukens et al., Chemical Science, 2023; and Itoh et al., Journal of Luminescence, 2009).", "With spin–orbit coupling a gap in r²SCAN+U is usually too narrow, so it needn't be nearer the real one than the gap without.", "r²SCAN+U can choose the wrong magnetic order, or give one to a crystal that really has none."], "caution": "Some of these results are doubtful; see the notes after them.", "values": {"electron_mass_mₑ": 5.6, "electron_masses_by_direction_mₑ": {"in the ab plane": 3.7, "along c": "over 50"}, "electron_density_of_states_mass_mₑ": 15, "effective_density_of_conduction_states_at_300_K_per_cm3": 1.5e+21, "distance_to_the_next_conduction_band_of_its_spin_eV": 0.0, "hole_mass_mₑ": "over 50", "hole_masses_by_direction_mₑ": {"in the ab plane": "over 50", "along c": "over 50"}, "hole_density_of_states_mass_mₑ": 34, "effective_density_of_valence_states_at_300_K_per_cm3": 4.9e+21, "distance_to_the_next_valence_band_of_its_spin_eV": 0.0}, "structure": {"cell": {"a": 4.328, "c": 20.115}, "sites": [["Na", "4d", 0, 0.5, 0.25], ["Sr", "2a", 0, 0, 0], ["U", "4e", 0, 0, 0.3935], ["O", "2b", 0, 0, 0.5], ["O", "4e", 0, 0, 0.2924], ["O", "8g", 0, 0.5, 0.0923]], "relaxed_in": "r²SCAN+U (U = 1 eV on uranium)", "starting_structure": "a calculated one from the Alexandria database"}, "ground_state": {"method": "r²SCAN+U", "program": "dft", "energy_above_hull_meV_per_atom": 31, "magnetic_order": "antiferromagnetic"}, "notes_on_the_results": {"notes": ["Electrons: 3.72 mₑ in the ab plane and over 1700 along c, with a harmonic mean of 5.57. Their density-of-states mass, with all bands and valleys, is 15.2 mₑ. At the edge's own wavevector, the next band of its spin lies 0.03 eV higher. Among the states within 0.1 eV of the edge, that vertical distance falls to zero.", "Holes: 79 mₑ in the ab plane and 88000 along c, with a harmonic mean of 120. Their density-of-states mass, with all bands and valleys, is 33.7 mₑ. Two bands of one spin meet at the edge, to within 5 meV.", "The magnetic cell is twice as large as the crystal's primitive cell. That folds the bands, so the next band can be the same one, brought from another wavevector."], "on_the_method": {"known_error": "We have no test on magnets or on bands as narrow as its electrons' and holes', whose masses depend strongly on the functional and the U, and whose real carriers often hop as small polarons."}}, "run_times": {"this_property": ["r²SCAN+U single point with band energies, 6 runs (24 atoms, 100 k-points, spin-polarised): from 68 s (bands at 2 k-points) to 4.2 min (bands at 320 k-points) on 16 vCPUs (Intel Xeon), summing to 14 min.", "BoltzTraP2, band interpolation and Boltzmann transport (24 atoms, 24 bands, 441 irreducible k-points): 6 s on 4 vCPUs (AMD EPYC).", "Together these used 3.7 vCPU-hours."]}}